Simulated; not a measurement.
{"material": "amorphous Al₀.₇Ta₀.₃O₁.₅₄N₀.₁₇ on GaN", "family": "amorphous insulators on GaN and silicon carbide", "design": {"channel": "GaN", "host": "Al", "guest": "Ta", "share": 0.3, "nitrogen": 0.1}, "what": "one periodic stack of amorphous Al₀.₇Ta₀.₃O₁.₅₄N₀.₁₇ and GaN(0001), with two interfaces", "formula": "Al31Ga120Ta13H18N128O76", "method": "Quenched from the melt with the learned potential PET-MAD, and partly relaxed in r²SCAN with the channel's inner planes held. The barriers use this stack's line-up, HSE06 edges for the channel, and dielectric-dependent PBE0 edges for the vibrating glass. The channel is two mirrored halves, whose backs are capped with hydrogen and face each other across a gap.", "check_against_measurements": {"summary": "Barriers for holes were compared with 18 photoemission values from three groups, mostly of simple oxides on GaN. A change of insulator within one group's values was 0.63 eV off, against 1.03 eV for predicting no change, but among the metal oxides alone it was hardly better than predicting no change. Barriers for electrons failed the same check (1.6 eV off, no better than no change), and oxynitrides, the interface's own dipole and the other properties are unchecked.", "properties": {"barrier for holes": {"bar": "missed, with an error in a change of 0.63 eV, where 0.5 was allowed and predicting no change gives 1.03", "least_change_taken_as_resolved": "0.65 eV"}}, "failed": {"barrier for electrons": "an error in a change of 1.63 eV, against a bar of 0.50 and 1.60 for predicting no change"}}, "known_limit": "Against 12 measured cases on GaN and SiC, ten of this method's conduction edges were within about 0.8 eV, as often high as low. MgO's was about 3 eV too low, and that of an oxide of Al and Ti 1.5 eV too high. So a change in the barrier for electrons between insulators was no better than predicting none.", "caveats": ["By our own rule, a cell is partly crystallised if its cations' strongest Bragg peak is over half a perfect crystal's. Glassy ones have 0.15 to 0.4 of it, and some lie between.", "The hybrid's gaps of these glasses can miss those of real films by about 2 eV either way. Silica's is 9.9 eV against a measured 8.9 (Afanas'ev and Stesmans, 2000), and MgO's barriers on GaN are 2.3 eV for holes and 0.1 for electrons, against a measured 1.2 and 2.8 (Supardan and colleagues, 2019)."], "against_photoemission": "This very pair wasn't compared. In the check's Al₂O₃ on GaN, the insulator's conduction edge over the channel's valence edge is 0.13 eV above the median of 3 series of measurements (whose values span 0.8 eV), and the barrier for holes is within 0.1 eV of the median of 2 series of measurements (whose values span 0.8 eV). Nitrogen moves the valence edge, and this design may miss by another amount.", "quench_ps": 13.8, "partly_crystallised": false, "strongest_bragg_peak_of_the_cations": 0.206, "barriers_ev": {"electrons": 1.558, "holes": 1.361}, "r2scan_gap_at_one_k_point_ev": 1.658, "largest_force_left_ev_angstrom": 0.122, "structure_from_learned_potential": {"lattice_angstrom": [[9.567, 5.524, 0.0], [-9.567, 5.524, 0.0], [0.0, 0.0, 45.814]], "sites_fractional": [["Ga", 0.0129, 0.4981, 0.6152], ["Ga", 0.1664, 0.8369, 0.6121], ["Ga", 0.0021, 0.0074, 0.6139], ["Ga", 0.1729, 0.3325, 0.6125], ["Ga", 0.3377, 0.6719, 0.609], ["Ga", 0.3362, 0.1669, 0.6112], ["Ga", 0.5028, 0.4996, 0.6111], ["Ga", 0.6677, 0.8338, 0.6109], ["Ga", 0.5004, 0.0028, 0.6145], ["Ga", 0.6701, 0.3337, 0.6111], ["Ga", 0.8381, 0.6701, 0.6106], ["Ga", 0.8302, 0.1628, 0.6138], ["N", 0.167, 0.6692, 0.5988], ["N", 0.3344, 0.9989, 0.5982], ["N", 0.171, 0.1682, 0.5978], ["N", 0.3364, 0.5027, 0.5975], ["N", 0.5037, 0.8396, 0.5978], ["N", 0.5033, 0.3335, 0.5977], ["N", 0.6699, 0.6674, 0.5974], ["N", 0.8331, 0.0003, 0.5984], ["N", 0.6662, 0.1649, 0.5978], ["N", 0.8437, 0.5022, 0.6003], ["N", 0.0023, 0.8397, 0.5984], ["N", 0.0018, 0.3284, 0.5999], ["Ga", 0.1657, 0.6667, 0.5558], ["Ga", 0.3341, 0.9998, 0.5559], ["Ga", 0.167, 0.1667, 0.5557], ["Ga", 0.3336, 0.4998, 0.5553], ["Ga", 0.5011, 0.8354, 0.5555], ["Ga", 0.5003, 0.3331, 0.5554], ["Ga", 0.6669, 0.6668, 0.5552], ["Ga", 0.8337, 0.0005, 0.556], ["Ga", 0.6663, 0.1655, 0.5559], ["Ga", 0.8352, 0.5, 0.5564], ["Ga", 0.0007, 0.8352, 0.5558], ["Ga", 0.9999, 0.3322, 0.5566], ["N", 0.0, 0.5, 0.5418], ["N", 0.1667, 0.8333, 0.5418], ["N", 0.0, 0.0, 0.5418], ["N", 0.1667, 0.3333, 0.5418], ["N", 0.3333, 0.6667, 0.5418], ["N", 0.3333, 0.1667, 0.5418], ["N", 0.5, 0.5, 0.5418], ["N", 0.6667, 0.8333, 0.5418], ["N", 0.5, 0.0, 0.5418], ["N", 0.6667, 0.3333, 0.5418], ["N", 0.8333, 0.6667, 0.5418], ["N", 0.8333, 0.1667, 0.5418], ["Ga", 0.0, 0.5, 0.499], ["Ga", 0.1667, 0.8333, 0.499], ["Ga", 0.0, 0.0, 0.499], ["Ga", 0.1667, 0.3333, 0.499], ["Ga", 0.3333, 0.6667, 0.499], ["Ga", 0.3333, 0.1667, 0.499], ["Ga", 0.5, 0.5, 0.499], ["Ga", 0.6667, 0.8333, 0.499], ["Ga", 0.5, 0.0, 0.499], ["Ga", 0.6667, 0.3333, 0.499], ["Ga", 0.8333, 0.6667, 0.499], ["Ga", 0.8333, 0.1667, 0.499], ["N", 0.1667, 0.6667, 0.4851], ["N", 0.3333, 1.0, 0.4851], ["N", 0.1667, 0.1667, 0.4851], ["N", 0.3333, 0.5, 0.4851], ["N", 0.5, 0.8333, 0.4851], ["N", 0.5, 0.3333, 0.4851], ["N", 0.6667, 0.6667, 0.4851], ["N", 0.8333, 1.0, 0.4851], ["N", 0.6667, 0.1667, 0.4851], ["N", 0.8333, 0.5, 0.4851], ["N", 0.0, 0.8333, 0.4851], ["N", 1.0, 0.3333, 0.4851], ["Ga", 0.1667, 0.6667, 0.4424], ["Ga", 0.3333, 1.0, 0.4424], ["Ga", 0.1667, 0.1667, 0.4424], ["Ga", 0.3333, 0.5, 0.4424], ["Ga", 0.5, 0.8333, 0.4424], ["Ga", 0.5, 0.3333, 0.4424], ["Ga", 0.6667, 0.6667, 0.4424], ["Ga", 0.8333, 1.0, 0.4424], ["Ga", 0.6667, 0.1667, 0.4424], ["Ga", 0.8333, 0.5, 0.4424], ["Ga", 0.0, 0.8333, 0.4424], ["Ga", 1.0, 0.3333, 0.4424], ["N", 0.0, 0.5, 0.4284], ["N", 0.1667, 0.8333, 0.4284], ["N", 0.0, 0.0, 0.4284], ["N", 0.1667, 0.3333, 0.4284], ["N", 0.3333, 0.6667, 0.4284], ["N", 0.3333, 0.1667, 0.4284], ["N", 0.5, 0.5, 0.4284], ["N", 0.6667, 0.8333, 0.4284], ["N", 0.5, 0.0, 0.4284], ["N", 0.6667, 0.3333, 0.4284], ["N", 0.8333, 0.6667, 0.4284], ["N", 0.8333, 0.1667, 0.4284], ["Ga", 0.0, 0.5, 0.3857], ["Ga", 0.1667, 0.8333, 0.3857], ["Ga", 0.0, 0.0, 0.3857], ["Ga", 0.1667, 0.3333, 0.3857], ["Ga", 0.3333, 0.6667, 0.3857], ["Ga", 0.3333, 0.1667, 0.3857], ["Ga", 0.5, 0.5, 0.3857], ["Ga", 0.6667, 0.8333, 0.3857], ["Ga", 0.5, 0.0, 0.3857], ["Ga", 0.6667, 0.3333, 0.3857], ["Ga", 0.8333, 0.6667, 0.3857], ["Ga", 0.8333, 0.1667, 0.3857], ["N", 0.1667, 0.6667, 0.3717], ["N", 0.3333, 1.0, 0.3717], ["N", 0.1667, 0.1667, 0.3717], ["N", 0.3333, 0.5, 0.3717], ["N", 0.5, 0.8333, 0.3717], ["N", 0.5, 0.3333, 0.3717], ["N", 0.6667, 0.6667, 0.3717], ["N", 0.8333, 1.0, 0.3717], ["N", 0.6667, 0.1667, 0.3717], ["N", 0.8333, 0.5, 0.3717], ["N", 0.0, 0.8333, 0.3717], ["N", 1.0, 0.3333, 0.3717], ["H", 0.3333, 1.0, 0.3494], ["H", 0.1667, 0.1667, 0.3494], ["H", 0.3333, 0.5, 0.3494], ["H", 0.5, 0.8333, 0.3494], ["H", 0.6667, 0.6667, 0.3494], ["H", 0.6667, 0.1667, 0.3494], ["H", 0.8333, 0.5, 0.3494], ["H", 0.0, 0.8333, 0.3494], ["H", 1.0, 0.3333, 0.3494], ["Ga", 0.9991, 0.5021, 0.9999], ["Ga", 0.1681, 0.8335, 0.9997], ["Ga", 0.9973, 0.0092, 0.9965], ["Ga", 0.163, 0.3353, 0.0011], ["Ga", 0.3319, 0.6633, 0.004], ["Ga", 0.3308, 0.1627, 0.9998], ["Ga", 0.4974, 0.4938, 0.0006], ["Ga", 0.6632, 0.8316, 0.001], ["Ga", 0.4987, 0.9978, 0.0031], ["Ga", 0.6614, 0.3316, 0.9978], ["Ga", 0.8347, 0.6703, 0.9992], ["Ga", 0.829, 0.1721, 0.0012], ["N", 0.1652, 0.6671, 0.0146], ["N", 0.3308, 0.9973, 0.0147], ["N", 0.1648, 0.1674, 0.013], ["N", 0.3323, 0.4957, 0.0154], ["N", 0.4995, 0.8308, 0.0162], ["N", 0.4977, 0.3285, 0.0142], ["N", 0.6655, 0.6641, 0.0133], ["N", 0.8301, 0.002, 0.0132], ["N", 0.6621, 0.1685, 0.0145], ["N", 0.8283, 0.5003, 0.0132], ["N", 0.0007, 0.8406, 0.012], ["N", 0.9992, 0.3373, 0.0152], ["Ga", 0.1658, 0.6667, 0.057], ["Ga", 0.3325, 0.9995, 0.057], ["Ga", 0.1663, 0.1663, 0.056], ["Ga", 0.3333, 0.4986, 0.0574], ["Ga", 0.5006, 0.8331, 0.0579], ["Ga", 0.5003, 0.3324, 0.0565], ["Ga", 0.6667, 0.6659, 0.0564], ["Ga", 0.8337, 0.0005, 0.0562], ["Ga", 0.6665, 0.1679, 0.0569], ["Ga", 0.832, 0.4997, 0.056], ["Ga", 0.0002, 0.835, 0.0556], ["Ga", 0.0004, 0.3344, 0.0571], ["N", 0.0, 0.5, 0.0707], ["N", 0.1667, 0.8333, 0.0707], ["N", 0.0, 0.0, 0.0707], ["N", 0.1667, 0.3333, 0.0707], ["N", 0.3333, 0.6667, 0.0707], ["N", 0.3333, 0.1667, 0.0707], ["N", 0.5, 0.5, 0.0707], ["N", 0.6667, 0.8333, 0.0707], ["N", 0.5, 0.0, 0.0707], ["N", 0.6667, 0.3333, 0.0707], ["N", 0.8333, 0.6667, 0.0707], ["N", 0.8333, 0.1667, 0.0707], ["Ga", 0.0, 0.5, 0.1134], ["Ga", 0.1667, 0.8333, 0.1134], ["Ga", 0.0, 0.0, 0.1134], ["Ga", 0.1667, 0.3333, 0.1134], ["Ga", 0.3333, 0.6667, 0.1134], ["Ga", 0.3333, 0.1667, 0.1134], ["Ga", 0.5, 0.5, 0.1134], ["Ga", 0.6667, 0.8333, 0.1134], ["Ga", 0.5, 0.0, 0.1134], ["Ga", 0.6667, 0.3333, 0.1134], ["Ga", 0.8333, 0.6667, 0.1134], ["Ga", 0.8333, 0.1667, 0.1134], ["N", 0.1667, 0.6667, 0.1274], ["N", 0.3333, 1.0, 0.1274], ["N", 0.1667, 0.1667, 0.1274], ["N", 0.3333, 0.5, 0.1274], ["N", 0.5, 0.8333, 0.1274], ["N", 0.5, 0.3333, 0.1274], ["N", 0.6667, 0.6667, 0.1274], ["N", 0.8333, 1.0, 0.1274], ["N", 0.6667, 0.1667, 0.1274], ["N", 0.8333, 0.5, 0.1274], ["N", 0.0, 0.8333, 0.1274], ["N", 1.0, 0.3333, 0.1274], ["Ga", 0.1667, 0.6667, 0.1701], ["Ga", 0.3333, 1.0, 0.1701], ["Ga", 0.1667, 0.1667, 0.1701], ["Ga", 0.3333, 0.5, 0.1701], ["Ga", 0.5, 0.8333, 0.1701], ["Ga", 0.5, 0.3333, 0.1701], ["Ga", 0.6667, 0.6667, 0.1701], ["Ga", 0.8333, 1.0, 0.1701], ["Ga", 0.6667, 0.1667, 0.1701], ["Ga", 0.8333, 0.5, 0.1701], ["Ga", 0.0, 0.8333, 0.1701], ["Ga", 1.0, 0.3333, 0.1701], ["N", 0.0, 0.5, 0.184], ["N", 0.1667, 0.8333, 0.184], ["N", 0.0, 0.0, 0.184], ["N", 0.1667, 0.3333, 0.184], ["N", 0.3333, 0.6667, 0.184], ["N", 0.3333, 0.1667, 0.184], ["N", 0.5, 0.5, 0.184], ["N", 0.6667, 0.8333, 0.184], ["N", 0.5, 0.0, 0.184], ["N", 0.6667, 0.3333, 0.184], ["N", 0.8333, 0.6667, 0.184], ["N", 0.8333, 0.1667, 0.184], ["Ga", 0.0, 0.5, 0.2268], ["Ga", 0.1667, 0.8333, 0.2268], ["Ga", 0.0, 0.0, 0.2268], ["Ga", 0.1667, 0.3333, 0.2268], ["Ga", 0.3333, 0.6667, 0.2268], ["Ga", 0.3333, 0.1667, 0.2268], ["Ga", 0.5, 0.5, 0.2268], ["Ga", 0.6667, 0.8333, 0.2268], ["Ga", 0.5, 0.0, 0.2268], ["Ga", 0.6667, 0.3333, 0.2268], ["Ga", 0.8333, 0.6667, 0.2268], ["Ga", 0.8333, 0.1667, 0.2268], ["N", 0.1667, 0.6667, 0.2407], ["N", 0.3333, 1.0, 0.2407], ["N", 0.1667, 0.1667, 0.2407], ["N", 0.3333, 0.5, 0.2407], ["N", 0.5, 0.8333, 0.2407], ["N", 0.5, 0.3333, 0.2407], ["N", 0.6667, 0.6667, 0.2407], ["N", 0.8333, 1.0, 0.2407], ["N", 0.6667, 0.1667, 0.2407], ["N", 0.8333, 0.5, 0.2407], ["N", 0.0, 0.8333, 0.2407], ["N", 1.0, 0.3333, 0.2407], ["H", 0.3333, 1.0, 0.263], ["H", 0.1667, 0.1667, 0.263], ["H", 0.3333, 0.5, 0.263], ["H", 0.5, 0.8333, 0.263], ["H", 0.6667, 0.6667, 0.263], ["H", 0.6667, 0.1667, 0.263], ["H", 0.8333, 0.5, 0.263], ["H", 0.0, 0.8333, 0.263], ["H", 1.0, 0.3333, 0.263], ["Al", 0.5119, 0.8322, 0.6702], ["O", 0.6872, 0.3048, 0.8672], ["Ta", 0.0018, 0.6771, 0.9368], ["O", 0.2913, 0.98, 0.707], ["Ta", 0.6642, 0.1763, 0.6761], ["O", 0.7888, 0.3174, 0.8124], ["O", 0.7791, 0.5687, 0.8034], ["O", 0.1708, 0.8277, 0.9588], ["O", 0.855, 0.8797, 0.9093], ["O", 0.5715, 0.4904, 0.7476], ["O", 0.7325, 0.3889, 0.7507], ["O", 0.0025, 0.0586, 0.651], ["Al", 0.9339, 0.0625, 0.833], ["O", 0.8324, 0.5197, 0.9152], ["O", 0.9812, 0.6262, 0.6923], ["Al", 0.9865, 0.2292, 0.9426], ["Ta", 0.7116, 0.1706, 0.8396], ["Al", 0.8268, 0.3728, 0.94], ["O", 0.3809, 0.4399, 0.6966], ["Al", 0.7856, 0.7276, 0.8256], ["O", 0.6228, 0.1562, 0.7239], ["O", 0.5669, 0.3993, 0.8973], ["O", 0.1847, 0.3002, 0.7561], ["O", 0.464, 0.4512, 0.9613], ["O", 0.1125, 0.1633, 0.8402], ["Al", 0.8747, 0.4956, 0.8197], ["O", 0.5483, 0.7532, 0.8635], ["Al", 0.3816, 0.3782, 0.7612], ["O", 0.513, 0.8705, 0.7639], ["O", 0.1314, 0.9523, 0.9171], ["O", 0.6299, 0.7222, 0.8087], ["N", 0.8821, 0.7163, 0.7515], ["Al", 0.7391, 0.5441, 0.7647], ["Al", 0.9955, 0.4824, 0.6873], ["O", 0.0337, 0.1766, 0.908], ["O", 0.9394, 0.0787, 0.7933], ["Al", 0.6695, 0.6612, 0.6636], ["N", 0.865, 0.1646, 0.8544], ["O", 0.9548, 0.8407, 0.8092], ["O", 0.5197, 0.2845, 0.6947], ["Al", 0.8231, 0.7903, 0.7224], ["O", 0.6387, 0.7989, 0.6511], ["O", 0.6757, 0.3095, 0.6506], ["O", 0.2401, 0.3638, 0.6512], ["Al", 0.7282, 0.7926, 0.8794], ["O", 0.8555, 0.7152, 0.9574], ["N", 0.0711, 0.5856, 0.8185], ["Al", 0.2552, 0.0917, 0.7266], ["O", 0.2877, 0.7493, 0.857], ["O", 0.3503, 0.644, 0.9644], ["O", 0.7844, 0.1452, 0.6533], ["Al", 0.186, 0.4646, 0.744], ["O", 0.8459, 0.2259, 0.963], ["Al", 0.0211, 0.0181, 0.9204], ["O", 0.534, 0.0508, 0.8661], ["O", 0.3835, 0.6029, 0.9152], ["Al", 0.032, 0.0645, 0.6875], ["O", 0.6299, 0.9621, 0.6961], ["Ta", 0.1015, 0.5987, 0.8648], ["Ta", 0.4591, 0.8682, 0.8798], ["Al", 0.7481, 0.7655, 0.9375], ["O", 0.9025, 0.5449, 0.8577], ["O", 0.075, 0.4881, 0.6534], ["O", 0.3534, 0.6856, 0.6497], ["O", 0.4376, 0.1464, 0.9138], ["Ta", 0.226, 0.6982, 0.7959], ["O", 0.8272, 0.8905, 0.8477], ["Al", 0.4743, 0.2955, 0.9383], ["O", 0.653, 0.3317, 0.9561], ["O", 0.7248, 0.6335, 0.8602], ["O", 0.3443, 0.1561, 0.6513], ["O", 0.3984, 0.7081, 0.8106], ["Al", 0.5621, 0.2885, 0.7313], ["O", 0.1891, 0.607, 0.7621], ["Al", 0.3208, 0.9962, 0.6695], ["O", 0.3386, 0.3552, 0.9172], ["Ta", 0.2819, 0.5216, 0.6747], ["O", 0.7402, 0.8728, 0.7403], ["O", 0.9146, 0.3148, 0.9153], ["O", 0.4976, 0.9584, 0.9642], ["Ta", 0.0333, 0.8546, 0.7737], ["O", 0.3736, 0.5328, 0.748], ["O", 0.197, 0.8457, 0.783], ["Al", 0.7455, 0.489, 0.8806], ["O", 0.6395, 0.6578, 0.9095], ["Al", 0.4803, 0.6346, 0.8335], ["O", 0.0946, 0.6717, 0.9014], ["O", 0.8459, 0.3269, 0.6997], ["Al", 0.379, 0.2952, 0.6773], ["N", 0.3624, 0.8643, 0.9141], ["O", 0.105, 0.0242, 0.7525], ["O", 0.7886, 0.135, 0.7566], ["Al", 0.571, 0.8447, 0.7983], ["O", 0.531, 0.5021, 0.6506], ["O", 0.9872, 0.0602, 0.9573], ["Ta", 0.4718, 0.8129, 0.9403], ["O", 0.1034, 0.4374, 0.8712], ["O", 0.9553, 0.1063, 0.7173], ["Al", 0.5023, 0.5816, 0.7199], ["Al", 0.5051, 0.2082, 0.8788], ["O", 0.4433, 0.6857, 0.697], ["O", 0.1564, 0.8591, 0.6531], ["Al", 0.8164, 0.296, 0.7385], ["Al", 0.3233, 0.4761, 0.9457], ["O", 0.9621, 0.8797, 0.6969], ["O", 0.153, 0.3562, 0.9599], ["N", 0.9793, 0.5306, 0.9599], ["N", 0.3916, 0.474, 0.8542], ["O", 0.3435, 0.1439, 0.9603], ["Ta", 0.4634, 0.5055, 0.8936], ["O", 0.38, 0.3617, 0.7983], ["O", 0.2113, 0.1682, 0.6975], ["O", 0.604, 0.8851, 0.908], ["O", 0.1499, 0.4866, 0.7056], ["O", 0.8389, 0.6991, 0.6511], ["Al", 0.2942, 0.9943, 0.9325], ["Al", 0.9954, 0.7661, 0.6741], ["Ta", 0.6487, 0.976, 0.7365], ["O", 0.9945, 0.3485, 0.751], ["O", 0.675, 0.6654, 0.7022], ["O", 0.6355, 0.0031, 0.8165], ["N", 0.4841, 0.9919, 0.6571], ["Ta", 0.9906, 0.1651, 0.7565], ["Al", 0.9781, 0.2679, 0.8846], ["O", 0.3931, 0.2254, 0.7475], ["Ta", 0.3075, 0.2854, 0.8353], ["O", 0.6474, 0.8094, 0.9602], ["N", 0.3955, 0.1984, 0.8493]]}, "structure_after_r2scan": {"lattice_angstrom": [[9.567, 5.524, 0.0], [-9.567, 5.524, 0.0], [0.0, 0.0, 45.814]], "sites_fractional": [["Ga", 0.0125, 0.4968, 0.615], ["Ga", 0.1658, 0.8358, 0.6121], ["Ga", 0.0018, 0.0065, 0.6138], ["Ga", 0.1729, 0.3311, 0.6128], ["Ga", 0.3371, 0.6704, 0.6091], ["Ga", 0.3358, 0.1655, 0.6113], ["Ga", 0.5029, 0.4985, 0.6112], ["Ga", 0.6674, 0.8323, 0.611], ["Ga", 0.4995, 0.0012, 0.6144], ["Ga", 0.6698, 0.332, 0.6114], ["Ga", 0.8379, 0.6692, 0.6108], ["Ga", 0.8303, 0.1618, 0.6137], ["N", 0.1668, 0.6683, 0.5988], ["N", 0.3338, 0.9978, 0.5982], ["N", 0.1711, 0.1675, 0.5979], ["N", 0.3363, 0.5017, 0.5977], ["N", 0.5034, 0.838, 0.5979], ["N", 0.5032, 0.3323, 0.5978], ["N", 0.67, 0.6665, 0.5974], ["N", 0.8326, 0.9991, 0.5985], ["N", 0.6662, 0.1638, 0.5979], ["N", 0.843, 0.501, 0.6004], ["N", 0.0019, 0.8386, 0.5984], ["N", 0.002, 0.3275, 0.5999], ["Ga", 0.1657, 0.6668, 0.5558], ["Ga", 0.334, 0.9997, 0.5558], ["Ga", 0.1671, 0.1668, 0.5558], ["Ga", 0.3335, 0.4996, 0.5554], ["Ga", 0.5011, 0.8354, 0.5555], ["Ga", 0.5003, 0.3329, 0.5555], ["Ga", 0.6669, 0.6668, 0.5553], ["Ga", 0.8336, 0.0004, 0.5561], ["Ga", 0.6663, 0.1653, 0.556], ["Ga", 0.8352, 0.5, 0.5565], ["Ga", 0.0006, 0.8351, 0.5559], ["Ga", 0.9999, 0.332, 0.5566], ["N", 0.0, 0.5, 0.5418], ["N", 0.1667, 0.8333, 0.5418], ["N", 0.0, 0.0, 0.5418], ["N", 0.1667, 0.3333, 0.5418], ["N", 0.3333, 0.6667, 0.5418], ["N", 0.3333, 0.1667, 0.5418], ["N", 0.5, 0.5, 0.5418], ["N", 0.6667, 0.8333, 0.5418], ["N", 0.5, 0.0, 0.5418], ["N", 0.6667, 0.3333, 0.5418], ["N", 0.8333, 0.6667, 0.5418], ["N", 0.8333, 0.1667, 0.5418], ["Ga", 0.0, 0.5, 0.499], ["Ga", 0.1667, 0.8333, 0.499], ["Ga", 0.0, 0.0, 0.499], ["Ga", 0.1667, 0.3333, 0.499], ["Ga", 0.3333, 0.6667, 0.499], ["Ga", 0.3333, 0.1667, 0.499], ["Ga", 0.5, 0.5, 0.499], ["Ga", 0.6667, 0.8333, 0.499], ["Ga", 0.5, 0.0, 0.499], ["Ga", 0.6667, 0.3333, 0.499], ["Ga", 0.8333, 0.6667, 0.499], ["Ga", 0.8333, 0.1667, 0.499], ["N", 0.1667, 0.6667, 0.4851], ["N", 0.3333, 1.0, 0.4851], ["N", 0.1667, 0.1667, 0.4851], ["N", 0.3333, 0.5, 0.4851], ["N", 0.5, 0.8333, 0.4851], ["N", 0.5, 0.3333, 0.4851], ["N", 0.6667, 0.6667, 0.4851], ["N", 0.8333, 1.0, 0.4851], ["N", 0.6667, 0.1667, 0.4851], ["N", 0.8333, 0.5, 0.4851], ["N", 0.0, 0.8333, 0.4851], ["N", 1.0, 0.3333, 0.4851], ["Ga", 0.1667, 0.6667, 0.4424], ["Ga", 0.3333, 1.0, 0.4424], ["Ga", 0.1667, 0.1667, 0.4424], ["Ga", 0.3333, 0.5, 0.4424], ["Ga", 0.5, 0.8333, 0.4424], ["Ga", 0.5, 0.3333, 0.4424], ["Ga", 0.6667, 0.6667, 0.4424], ["Ga", 0.8333, 1.0, 0.4424], ["Ga", 0.6667, 0.1667, 0.4424], ["Ga", 0.8333, 0.5, 0.4424], ["Ga", 0.0, 0.8333, 0.4424], ["Ga", 1.0, 0.3333, 0.4424], ["N", 0.0, 0.5, 0.4284], ["N", 0.1667, 0.8333, 0.4284], ["N", 0.0, 0.0, 0.4284], ["N", 0.1667, 0.3333, 0.4284], ["N", 0.3333, 0.6667, 0.4284], ["N", 0.3333, 0.1667, 0.4284], ["N", 0.5, 0.5, 0.4284], ["N", 0.6667, 0.8333, 0.4284], ["N", 0.5, 0.0, 0.4284], ["N", 0.6667, 0.3333, 0.4284], ["N", 0.8333, 0.6667, 0.4284], ["N", 0.8333, 0.1667, 0.4284], ["Ga", 0.0, 0.5, 0.3857], ["Ga", 0.1667, 0.8333, 0.3857], ["Ga", 0.0, 0.0, 0.3857], ["Ga", 0.1667, 0.3333, 0.3857], ["Ga", 0.3333, 0.6667, 0.3857], ["Ga", 0.3333, 0.1667, 0.3857], ["Ga", 0.5, 0.5, 0.3857], ["Ga", 0.6667, 0.8333, 0.3857], ["Ga", 0.5, 0.0, 0.3857], ["Ga", 0.6667, 0.3333, 0.3857], ["Ga", 0.8333, 0.6667, 0.3857], ["Ga", 0.8333, 0.1667, 0.3857], ["N", 0.1667, 0.6667, 0.3717], ["N", 0.3333, 1.0, 0.3717], ["N", 0.1667, 0.1667, 0.3717], ["N", 0.3333, 0.5, 0.3717], ["N", 0.5, 0.8333, 0.3717], ["N", 0.5, 0.3333, 0.3717], ["N", 0.6667, 0.6667, 0.3717], ["N", 0.8333, 1.0, 0.3717], ["N", 0.6667, 0.1667, 0.3717], ["N", 0.8333, 0.5, 0.3717], ["N", 0.0, 0.8333, 0.3717], ["N", 1.0, 0.3333, 0.3717], ["H", 0.3333, 1.0, 0.3494], ["H", 0.1667, 0.1667, 0.3494], ["H", 0.3333, 0.5, 0.3494], ["H", 0.5, 0.8333, 0.3494], ["H", 0.6667, 0.6667, 0.3494], ["H", 0.6667, 0.1667, 0.3494], ["H", 0.8333, 0.5, 0.3494], ["H", 0.0, 0.8333, 0.3494], ["H", 1.0, 0.3333, 0.3494], ["Ga", 0.9986, 0.5027, 0.9996], ["Ga", 0.1671, 0.8336, 0.9995], ["Ga", 0.9968, 0.0093, 0.9964], ["Ga", 0.1626, 0.3353, 0.0008], ["Ga", 0.3317, 0.6634, 0.0038], ["Ga", 0.3306, 0.1626, 0.9997], ["Ga", 0.4967, 0.4937, 0.0008], ["Ga", 0.6627, 0.8316, 0.0007], ["Ga", 0.4979, 0.9974, 0.0028], ["Ga", 0.6609, 0.3318, 0.9977], ["Ga", 0.8339, 0.6708, 0.9991], ["Ga", 0.8289, 0.1721, 0.001], ["N", 0.1651, 0.6675, 0.0145], ["N", 0.3303, 0.9971, 0.0146], ["N", 0.1646, 0.1677, 0.0128], ["N", 0.3316, 0.4957, 0.0154], ["N", 0.4994, 0.8307, 0.016], ["N", 0.4975, 0.3285, 0.0142], ["N", 0.665, 0.6644, 0.0133], ["N", 0.8296, 0.002, 0.013], ["N", 0.6617, 0.1684, 0.0143], ["N", 0.8279, 0.5008, 0.0131], ["N", 0.0002, 0.8407, 0.012], ["N", 0.9991, 0.3377, 0.015], ["Ga", 0.1657, 0.6668, 0.0569], ["Ga", 0.3325, 0.9995, 0.0569], ["Ga", 0.1662, 0.1665, 0.0559], ["Ga", 0.3331, 0.4986, 0.0573], ["Ga", 0.5006, 0.8332, 0.0577], ["Ga", 0.5002, 0.3323, 0.0564], ["Ga", 0.6667, 0.6661, 0.0563], ["Ga", 0.8335, 0.0005, 0.0561], ["Ga", 0.6663, 0.1679, 0.0567], ["Ga", 0.832, 0.4998, 0.0559], ["Ga", 0.0002, 0.8351, 0.0555], ["Ga", 0.0004, 0.3346, 0.057], ["N", 0.0, 0.5, 0.0707], ["N", 0.1667, 0.8333, 0.0707], ["N", 0.0, 0.0, 0.0707], ["N", 0.1667, 0.3333, 0.0707], ["N", 0.3333, 0.6667, 0.0707], ["N", 0.3333, 0.1667, 0.0707], ["N", 0.5, 0.5, 0.0707], ["N", 0.6667, 0.8333, 0.0707], ["N", 0.5, 0.0, 0.0707], ["N", 0.6667, 0.3333, 0.0707], ["N", 0.8333, 0.6667, 0.0707], ["N", 0.8333, 0.1667, 0.0707], ["Ga", 0.0, 0.5, 0.1134], ["Ga", 0.1667, 0.8333, 0.1134], ["Ga", 0.0, 0.0, 0.1134], ["Ga", 0.1667, 0.3333, 0.1134], ["Ga", 0.3333, 0.6667, 0.1134], ["Ga", 0.3333, 0.1667, 0.1134], ["Ga", 0.5, 0.5, 0.1134], ["Ga", 0.6667, 0.8333, 0.1134], ["Ga", 0.5, 0.0, 0.1134], ["Ga", 0.6667, 0.3333, 0.1134], ["Ga", 0.8333, 0.6667, 0.1134], ["Ga", 0.8333, 0.1667, 0.1134], ["N", 0.1667, 0.6667, 0.1274], ["N", 0.3333, 1.0, 0.1274], ["N", 0.1667, 0.1667, 0.1274], ["N", 0.3333, 0.5, 0.1274], ["N", 0.5, 0.8333, 0.1274], ["N", 0.5, 0.3333, 0.1274], ["N", 0.6667, 0.6667, 0.1274], ["N", 0.8333, 1.0, 0.1274], ["N", 0.6667, 0.1667, 0.1274], ["N", 0.8333, 0.5, 0.1274], ["N", 0.0, 0.8333, 0.1274], ["N", 1.0, 0.3333, 0.1274], ["Ga", 0.1667, 0.6667, 0.1701], ["Ga", 0.3333, 1.0, 0.1701], ["Ga", 0.1667, 0.1667, 0.1701], ["Ga", 0.3333, 0.5, 0.1701], ["Ga", 0.5, 0.8333, 0.1701], ["Ga", 0.5, 0.3333, 0.1701], ["Ga", 0.6667, 0.6667, 0.1701], ["Ga", 0.8333, 1.0, 0.1701], ["Ga", 0.6667, 0.1667, 0.1701], ["Ga", 0.8333, 0.5, 0.1701], ["Ga", 0.0, 0.8333, 0.1701], ["Ga", 1.0, 0.3333, 0.1701], ["N", 0.0, 0.5, 0.184], ["N", 0.1667, 0.8333, 0.184], ["N", 0.0, 0.0, 0.184], ["N", 0.1667, 0.3333, 0.184], ["N", 0.3333, 0.6667, 0.184], ["N", 0.3333, 0.1667, 0.184], ["N", 0.5, 0.5, 0.184], ["N", 0.6667, 0.8333, 0.184], ["N", 0.5, 0.0, 0.184], ["N", 0.6667, 0.3333, 0.184], ["N", 0.8333, 0.6667, 0.184], ["N", 0.8333, 0.1667, 0.184], ["Ga", 0.0, 0.5, 0.2268], ["Ga", 0.1667, 0.8333, 0.2268], ["Ga", 0.0, 0.0, 0.2268], ["Ga", 0.1667, 0.3333, 0.2268], ["Ga", 0.3333, 0.6667, 0.2268], ["Ga", 0.3333, 0.1667, 0.2268], ["Ga", 0.5, 0.5, 0.2268], ["Ga", 0.6667, 0.8333, 0.2268], ["Ga", 0.5, 0.0, 0.2268], ["Ga", 0.6667, 0.3333, 0.2268], ["Ga", 0.8333, 0.6667, 0.2268], ["Ga", 0.8333, 0.1667, 0.2268], ["N", 0.1667, 0.6667, 0.2407], ["N", 0.3333, 1.0, 0.2407], ["N", 0.1667, 0.1667, 0.2407], ["N", 0.3333, 0.5, 0.2407], ["N", 0.5, 0.8333, 0.2407], ["N", 0.5, 0.3333, 0.2407], ["N", 0.6667, 0.6667, 0.2407], ["N", 0.8333, 1.0, 0.2407], ["N", 0.6667, 0.1667, 0.2407], ["N", 0.8333, 0.5, 0.2407], ["N", 0.0, 0.8333, 0.2407], ["N", 1.0, 0.3333, 0.2407], ["H", 0.3333, 1.0, 0.263], ["H", 0.1667, 0.1667, 0.263], ["H", 0.3333, 0.5, 0.263], ["H", 0.5, 0.8333, 0.263], ["H", 0.6667, 0.6667, 0.263], ["H", 0.6667, 0.1667, 0.263], ["H", 0.8333, 0.5, 0.263], ["H", 0.0, 0.8333, 0.263], ["H", 1.0, 0.3333, 0.263], ["Al", 0.5097, 0.8296, 0.6702], ["O", 0.6855, 0.303, 0.8667], ["Ta", 0.0006, 0.6769, 0.9362], ["O", 0.2883, 0.9777, 0.707], ["Ta", 0.6647, 0.1739, 0.6761], ["O", 0.7891, 0.3153, 0.8118], ["O", 0.7755, 0.5648, 0.8031], ["O", 0.1679, 0.8269, 0.9586], ["O", 0.8538, 0.8797, 0.9089], ["O", 0.5695, 0.4869, 0.7473], ["O", 0.7309, 0.3867, 0.7505], ["O", 0.0022, 0.0569, 0.6508], ["Al", 0.9316, 0.0619, 0.833], ["O", 0.831, 0.5209, 0.9149], ["O", 0.983, 0.6259, 0.6926], ["Al", 0.9852, 0.2302, 0.9422], ["Ta", 0.7081, 0.1687, 0.8391], ["Al", 0.8256, 0.3734, 0.9398], ["O", 0.3803, 0.4391, 0.6967], ["Al", 0.7857, 0.7258, 0.8251], ["O", 0.6221, 0.1547, 0.7235], ["O", 0.5682, 0.3985, 0.8972], ["O", 0.1827, 0.2973, 0.756], ["O", 0.4633, 0.4511, 0.9615], ["O", 0.1089, 0.1658, 0.8408], ["Al", 0.8739, 0.4936, 0.8191], ["O", 0.5487, 0.7521, 0.8632], ["Al", 0.38, 0.3752, 0.7613], ["O", 0.5113, 0.869, 0.7637], ["O", 0.1312, 0.9553, 0.917], ["O", 0.6302, 0.7207, 0.8085], ["N", 0.8805, 0.715, 0.7515], ["Al", 0.7369, 0.5417, 0.7645], ["Al", 0.9959, 0.4811, 0.6875], ["O", 0.0309, 0.1766, 0.9077], ["O", 0.9373, 0.0736, 0.7931], ["Al", 0.6692, 0.6602, 0.6639], ["N", 0.8597, 0.1613, 0.8544], ["O", 0.957, 0.8351, 0.8094], ["O", 0.5161, 0.2832, 0.6948], ["Al", 0.8227, 0.7901, 0.7224], ["O", 0.6375, 0.797, 0.6512], ["O", 0.6731, 0.306, 0.6508], ["O", 0.2418, 0.3617, 0.6515], ["Al", 0.7284, 0.7908, 0.8788], ["O", 0.8539, 0.7153, 0.9573], ["N", 0.0702, 0.5876, 0.8176], ["Al", 0.2528, 0.09, 0.7266], ["O", 0.2877, 0.7473, 0.8562], ["O", 0.3499, 0.6435, 0.9643], ["O", 0.7851, 0.1442, 0.6534], ["Al", 0.184, 0.4605, 0.7442], ["O", 0.8459, 0.2272, 0.963], ["Al", 0.0193, 0.019, 0.9203], ["O", 0.5288, 0.0495, 0.8657], ["O", 0.3824, 0.5997, 0.9149], ["Al", 0.0305, 0.0632, 0.6874], ["O", 0.6276, 0.9597, 0.6959], ["Ta", 0.1001, 0.5984, 0.864], ["Ta", 0.458, 0.8672, 0.8792], ["Al", 0.7468, 0.7657, 0.9372], ["O", 0.9009, 0.541, 0.8571], ["O", 0.0736, 0.4865, 0.6534], ["O", 0.3524, 0.684, 0.6498], ["O", 0.4379, 0.1466, 0.9138], ["Ta", 0.228, 0.6996, 0.7955], ["O", 0.8276, 0.8891, 0.8472], ["Al", 0.4719, 0.2952, 0.9381], ["O", 0.6522, 0.332, 0.9561], ["O", 0.7253, 0.6323, 0.86], ["O", 0.3425, 0.154, 0.6514], ["O", 0.3987, 0.7056, 0.8101], ["Al", 0.5605, 0.2874, 0.7311], ["O", 0.1877, 0.6027, 0.7624], ["Al", 0.3195, 0.9948, 0.6696], ["O", 0.3403, 0.3527, 0.9174], ["Ta", 0.2816, 0.5203, 0.6749], ["O", 0.7432, 0.8755, 0.7407], ["O", 0.9114, 0.3141, 0.9149], ["O", 0.4941, 0.9573, 0.9639], ["Ta", 0.0323, 0.8538, 0.7734], ["O", 0.3721, 0.5294, 0.748], ["O", 0.1967, 0.844, 0.7812], ["Al", 0.7457, 0.4881, 0.88], ["O", 0.639, 0.6581, 0.9091], ["Al", 0.48, 0.6331, 0.8333], ["O", 0.0908, 0.672, 0.9005], ["O", 0.8465, 0.3263, 0.6998], ["Al", 0.3762, 0.294, 0.6771], ["N", 0.3585, 0.8612, 0.9135], ["O", 0.0997, 0.0238, 0.7521], ["O", 0.787, 0.1327, 0.7566], ["Al", 0.5706, 0.8424, 0.7979], ["O", 0.5316, 0.5014, 0.6507], ["O", 0.9854, 0.0604, 0.9572], ["Ta", 0.4683, 0.8122, 0.9399], ["O", 0.1009, 0.4367, 0.8708], ["O", 0.9526, 0.1064, 0.7165], ["Al", 0.5016, 0.5791, 0.7202], ["Al", 0.5037, 0.2073, 0.8787], ["O", 0.4419, 0.6832, 0.6972], ["O", 0.1553, 0.8572, 0.6531], ["Al", 0.8154, 0.2934, 0.7386], ["Al", 0.3236, 0.4753, 0.9454], ["O", 0.9615, 0.8784, 0.6969], ["O", 0.1527, 0.3561, 0.9596], ["N", 0.9783, 0.5312, 0.9596], ["N", 0.3899, 0.4739, 0.8543], ["O", 0.3433, 0.1434, 0.9603], ["Ta", 0.4645, 0.5034, 0.8933], ["O", 0.3799, 0.361, 0.7985], ["O", 0.2096, 0.167, 0.6975], ["O", 0.6001, 0.8842, 0.9079], ["O", 0.1491, 0.4846, 0.7057], ["O", 0.8384, 0.6975, 0.6513], ["Al", 0.2936, 0.9945, 0.932], ["Al", 0.995, 0.7649, 0.6742], ["Ta", 0.6468, 0.9745, 0.7363], ["O", 0.9933, 0.3454, 0.751], ["O", 0.6742, 0.6654, 0.7025], ["O", 0.6323, 0.0001, 0.8162], ["N", 0.4821, 0.9891, 0.657], ["Ta", 0.9887, 0.1602, 0.7561], ["Al", 0.9751, 0.2678, 0.8842], ["O", 0.3911, 0.2221, 0.7477], ["Ta", 0.3038, 0.2853, 0.8352], ["O", 0.6462, 0.8088, 0.9601], ["N", 0.3917, 0.2004, 0.85]]}, "definitions": "The barrier for holes is the channel's valence edge less the insulator's, and that for electrons is the insulator's conduction edge less the channel's. By our own rule, the glass's valence edge passes over one filled level for every 20 anions, which in oxides usually puts it 0.2 to 0.7 eV under the highest, and with nitrogen can put it further. Its conduction edge passes over up to as many empty levels that are spread over fewer than ten atoms.", "run_times": ["r²SCAN and HSE06 on the channel's crystal (4 atoms): 11 s on 16 vCPUs (Intel Xeon).", "melt, quench and vibrations of the glass with PET-MAD, 6 runs (117 atoms): 2,170 to 2,951 s each on 4 vCPUs (AMD EPYC).", "r²SCAN relaxation of the glass in the DFT code, 6 runs (117 atoms): 241 to 539 s each on 16 vCPUs (AMD EPYC, Intel Xeon).", "levels of the glass in the DFT code, once with HSE06 and twice with dielectric-dependent PBE0, 6 runs (117 atoms): 189 to 455 s each on 16 vCPUs (AMD EPYC).", "melt and quench of the insulator on the channel with PET-MAD, 10 runs (296 atoms): 775 to 1,943 s each on 16 vCPUs (AMD EPYC, Intel Xeon).", "r²SCAN relaxation of the stack in the DFT code, 10 runs (386 atoms): 310 to 658 s each on 16 vCPUs (AMD EPYC, Intel Xeon)."]}